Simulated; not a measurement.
{"formula": "Sr2In2Bi3", "space_group": "C2/m", "property": "plasma frequency and Fermi velocity", "method": {"name": "r²SCAN+rVV10", "program": "The DFT code and BoltzTraP2 26.3.1", "known_error": "In our tests on 28 metals, its plasma frequencies missed the measured ones by 13% in the median and were mostly too high, most of all in the magnets Fe and FeSn, at 1.7 and 2.6 times the measured."}, "notes": ["BoltzTraP2 interpolated the bands from 352 irreducible k-points. The sums over the Fermi surface are at 300 K, without spin–orbit coupling. The plasma frequency is Drude's, unscreened. All electrons are taken to have one mean free path λ, which isn't calculated. Correlations that make electrons heavier are left out."], "structure": {"cell": {"a": 17.102, "b": 4.787, "c": 14.507, "beta": 125.66}, "sites": [["Sr", "4i", 0.0919, 0, 0.3305], ["Sr", "4i", 0.1409, 0, 0.0486], ["In", "4i", 0.2463, 0, 0.6896], ["In", "4i", 0.4283, 0, 0.329], ["Bi", "4i", 0.1661, 0, 0.8276], ["Bi", "4i", 0.3468, 0, 0.4651], ["Bi", "4i", 0.4547, 0, 0.8621]], "relaxed_in": "r²SCAN+rVV10", "starting_structure": "a calculated one from the Alexandria database"}, "values": {"plasma_frequency_eV": 1.54, "rms_fermi_velocity_1e5_m_per_s": 4.09, "resistivity_times_mean_free_path_1e-16_ohm_m2": 92.5, "lowest_plasma_frequency_eV": 0.88, "highest_plasma_frequency_eV": 1.98, "resistivity_times_mean_free_path_along_best_axis_1e-16_ohm_m2": 63.2, "resistivity_times_mean_free_path_along_worst_axis_1e-16_ohm_m2": 229}, "ground_state": {"method": "r²SCAN+rVV10", "program": "dft", "energy_above_hull_meV_per_atom": 51, "magnetic_order": "none"}, "notes_on_the_results": {"notes": ["The plasma frequency is 1.98 eV along b, 1.56 at 15° from the normal to the ab plane and 0.88 at 15° from a, with a root mean square of 1.54. On their own k-mesh, these sums have 0.19 states per eV and atom at the Fermi level.", "The resistivity times λ is 63.2 × 10⁻¹⁶ Ω m² along b, 81.7 at 15° from the normal to the ab plane and 229 at 15° from a, with a harmonic mean of 92.5."]}, "run_times": {"this_property": ["r²SCAN+rVV10 single point with band energies, 5 runs (14 atoms, 108 k-points): from 23 s (bands at 51 k-points) to 50 s (bands at 320 k-points) on 16 vCPUs (AMD EPYC), summing to 3.1 min.", "BoltzTraP2, band interpolation and Boltzmann transport, 3 runs (14 atoms, 4 bands): from 2 s (137 irreducible k-points) to 3 s (51 irreducible k-points) on 4 vCPUs, summing to 7 s.", "Together these used 50 vCPU-minutes."]}}